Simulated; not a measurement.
{"formula": "Sr3Fe3NbSi2O14", "space_group": "P321", "property": "band gap and magnetic moments under pressure", "method": {"name": "r²SCAN+U (U = 2.5 eV on Fe), from cells of slightly less and more volume with the shape and atoms relaxed, at 0 K", "program": "dft", "known_error": "In our tests of r²SCAN on nine mostly stiff crystals without moments, the gap's dE/d ln V was on average 1.0 eV from the measured one and its dE/dP 7 meV per GPa, though a soft crystal's error per GPa can be many times that, and those tests say nothing of a magnet's slopes."}, "notes": ["The remaining notes are on the crystal's structure and ground state.", "In our tests on oxides, the gap in r²SCAN with a U missed measured ones by 0.5 eV on average, and was about as often too wide as too narrow.", "r²SCAN+U can choose the wrong magnetic order, or give one to a crystal that really has none."], "caution": "Some of these results are doubtful; see the notes after them.", "structure": {"cell": {"a": 8.321, "c": 5.141}, "sites": [["Sr", "3e", 0.4302, 0, 0], ["Fe", "3f", 0.7519, 0, 0.5], ["Nb", "1a", 0, 0, 0], ["Si", "2d", "1/3", "2/3", 0.4605], ["O", "2d", "1/3", "2/3", 0.7718], ["O", "6g", 0.0842, 0.2188, 0.7689], ["O", "6g", 0.1669, 0.6923, 0.3289]], "relaxed_in": "r²SCAN+U (U = 2.5 eV on Fe)", "starting_structure": "a calculated one from the Materials Cloud three-dimensional crystals database, as copied in the data set Massive Atomic Diversity"}, "values": {"gap_slope_with_pressure_meV_per_GPa": -6.8, "gap_slope_with_log_volume_eV": 0.65, "least_direct_gap_slope_with_log_volume_eV": 0.39, "log_moment_slope_with_log_volume": 0.08, "hydrostatic_bulk_modulus_GPa": 96.4}, "ground_state": {"method": "r²SCAN+U", "program": "dft", "energy_above_hull_meV_per_atom": 13, "band_gap_eV": 2.98, "magnetic_order": "ferrimagnetic", "kind_of_order_is_decided_in_this_method": false}, "notes_on_the_results": {"notes": ["With 2% less and more volume (steps of 0.02 in ln V), and the shape and atoms relaxed, in the same magnetic order, the pressure changes by +2.02 and −1.84 GPa, which is a bulk modulus of 96.4 GPa. Each 1% of volume changes a by 0.40% and c by 0.20%.", "The r²SCAN+U gap changes by −14 meV when squeezed and by +12 meV when stretched, so dE/d ln V is 0.65 eV and dE/dP is −6.8 meV per GPa.", "The least direct gap changes by −9 meV when squeezed and by +7 meV when stretched, so its dE/d ln V is 0.39 eV and its dE/dP is −4.0 meV per GPa.", "The integral of the spin density's size, which is 0.64 μB per atom, changes by −0.17% when squeezed and by +0.16% when stretched, so d ln m/d ln V is 0.08. The net moment doesn't change.", "A slope of under 1 eV in the volume is within the method's error, so even its sign is unsure.", "The remaining notes are on the crystal's structure and ground state.", "The magnetic order is undecided, since most of the net moment is that of Fe spins, alone or in chains or layers, on which the other spins' couplings largely cancel, and no order was obtained that differs only in that these alternate.", "A non-collinear magnetic order, of which none was calculated, is likely to be lower.", "In its magnetic order, a distortion shifts atoms by up to 0.02 Å, which is averaged out in the structure that is given."]}, "run_times": {"this_property": ["r²SCAN+U relaxation in a fixed cell, 7 runs (23 atoms, 120 k-points, spin-polarised): from 44 s (4 steps) to 1.9 min (6 steps) on 16 vCPUs (AMD EPYC), summing to 8.8 min.", "r²SCAN+U single point with band energies, 3 runs (23 atoms, 120 k-points, spin-polarised): from 34 s (bands at 40 k-points) to 48 s (bands at 39 k-points) on 16 vCPUs, summing to 2.1 min.", "Together these used 2.9 vCPU-hours."]}}